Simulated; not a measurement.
{"formula": "SrMnZr2N4", "space_group": "Cmcm", "property": "orbital make-up of the electronic states", "method": {"name": "r²SCAN, with Löwdin's projections of the states", "program": "our DFT code", "known_error": "In our tests on 61 crystals, our DFT code and VASP agreed within 0.05 eV on a centre and 1 point on a share nine times in ten, but another choice of orbitals often changes a share by 10 to 60% of itself, and typically moves a centre by 0.1 eV, or by 0.3 for an early metal's d and 0.7 for a metal's p."}, "notes": ["Our DFT code projects the states on free atoms' orbitals, made orthogonal by Löwdin's method, and our own script averages over energy, so counts and shares are approximate.", "A shell's centre is the mean energy of the middle 80% of its filled states, over all its element's atoms, and its marks are the means around their 10% and 90% points. Its count includes its share of the bonds, so a formally empty shell has one too.", "What a shell has below the lowest energy that is counted, as in the 2s bands of N, O and F, is left out, so its count can be short.", "Energies are from the Fermi level, and states are counted down to −12 eV. A shell may have gaps between its marks, so its centre is a mean and needn't be a level. Weight in a distant band can pull a mark far out, and the centre too.", "Densities of states are of both spins, and are converged to about 5%, except beside narrow peaks and in dips. Those at the Fermi level are averaged over about 0.1 eV, so beside a steep edge they take in its tail.", "The rest of the states lies in shells that aren't named, such as most elements' outer s, or in no orbital, as between the atoms. Most metals' empty p shells aren't projected on, so their neighbours' counts and shares take in part of that weight.", "The empty d shell of Sr is projected on for the shares, and not for the counts.", "The d shell of Sr is wide enough to take in part of the neighbours' states, so its weight at the Fermi level can be too high.", "The remaining notes are on the crystal's structure and ground state.", "r²SCAN can give a metal moments that are too large, or that the real one lacks, and can choose the wrong order."], "caution": "The crystal's structure or ground state is in some doubt; see the notes after the results.", "structure": {"cell": {"a": 3.311, "b": 11.251, "c": 11.435}, "sites": [["Sr", "4c", 0, 0.1001, 0.25], ["Mn", "4c", 0, 0.8322, 0.25], ["Zr", "8f", 0, 0.3664, 0.0475], ["N", "4a", 0, 0, 0], ["N", "4c", 0, 0.4239, 0.25], ["N", "8f", 0, 0.2599, 0.6051]], "relaxed_in": "r²SCAN", "starting_structure": "a calculated one from the Alexandria database"}, "values": {"filled_shells": {"Mn 3d": {"electrons_per_atom": 5.3, "centre_eV": -3.0, "lower_mark_eV": -5.4, "upper_mark_eV": -0.6}, "Zr 4d": {"electrons_per_atom": 2.2, "centre_eV": -4.1, "lower_mark_eV": -5.7, "upper_mark_eV": -1.6}, "N 2p": {"electrons_per_atom": 4.3, "centre_eV": -3.93, "lower_mark_eV": -5.5, "upper_mark_eV": -1.8}}, "states_at_the_fermi_level_per_eV_per_atom": 0.16, "mean_states_per_eV_per_atom_in_ranges_from_the_fermi_level": {"−1.5 to 0 eV": 0.31, "−0.3 to 0 eV": 0.27, "0 to 0.3 eV": 0.11, "0 to 1.5 eV": 0.22}, "shares_at_the_fermi_level_percent": {"Mn 3d": 35, "N 2p": 32, "Zr 4d": 21, "Sr 4d": 6, "the rest": 6}, "states_at_the_fermi_level_per_eV_per_atom_of_its_element": {"Sr 4d": 0.071, "Mn 3d": 0.46, "Zr 4d": 0.14, "N 2p": 0.1}}, "ground_state": {"method": "r²SCAN", "program": "our DFT code", "energy_above_hull_meV_per_atom": 2, "magnetic_order": "antiferromagnetic"}, "notes_on_the_results": {"notes": ["Within 1.5 eV of the Fermi level the density of states, per eV and atom and averaged over about 0.1 eV, is highest (0.51) at −0.65 eV. It stays above half of that from −0.83 to −0.53 eV. Within 1.5 eV of the Fermi level it is lowest (0.098) at +0.20 eV.", "The remaining notes are on the crystal's structure and ground state.", "In its magnetic order, a distortion shifts atoms by up to 0.02 Å, which is averaged out in the structure that is given.", "The ground state's bands, in r²SCAN, touch or overlap only slightly, and that functional can close a real gap."]}, "run_times": {"this_property": ["Our DFT code, r²SCAN single point with density of states, 2 runs (32 atoms, 126 k-points, 792-point k-mesh for the density of states, spin-polarised): 4.6 to 5.8 min each on 16 vCPUs (Intel Xeon).", "Of these, the runs added for the analysis of the shells (methods run: r²SCAN) used 73 vCPU-minutes.", "Of these, the runs added for the analysis of the Fermi level (methods run: r²SCAN) used 93 vCPU-minutes.", "A calculation may also rest on runs that weren't added for it."]}}